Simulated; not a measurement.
{"formula": "CaPd7Au4", "space_group": "P-1", "property": "relaxed structure and formation energy", "method": {"name": "r²SCAN", "program": "dft", "known_error": "On alloys and other crystals with few anions or none in our tests, it missed measured formation enthalpies by 0.05 eV per atom and volumes by 1.5% on average. Its competing phases and elements may have used any of our builds. Put on one zero, their energies agreed within 0.13 meV per atom in nine of ten, but about one magnetic run in fifty ended in another state."}, "notes": ["A learned potential took the relaxation's first steps, and DFT finished it. No distortion of lower symmetry was looked for, except any that an order of spins or orbitals brings, so the crystal may be unstable against one.", "The values with spin–orbit coupling rest on a further run, with no atom moved. All the others leave it out.", "The hull is built from a list of measured and predicted phases of these elements, in the same method. Most of those were relaxed by a learned potential and then loosely by DFT, which in a few left the potential's cell as it was.", "In our tests the cohesive energies of 22 transition metals missed by 0.4 eV per atom on average, and a compound carries its elements' errors in proportion.", "The states at the Fermi level are averaged over about 0.1 eV.", "A label such as Pd1 counts that element's sites, in the structure's order.", "The formation energy is relative to fcc Ca, fcc Pd (ferromagnetic in r²SCAN, unlike the real metal; the moments lower that metal by about 10 meV per Pd atom) and fcc Au.", "Our list of phases has no other structure of this formula, so none was compared."], "values": {"formation_energy_eV_per_atom": -0.257, "energy_above_hull_meV_per_atom": 21, "cohesive_energy_eV_per_atom": 3.96, "band_gap_eV": 0.0, "states_at_fermi_level_per_eV_per_atom": 0.37, "unenhanced_sommerfeld_coefficient_mJ_per_K2_per_mol_of_atoms": 0.87, "density_g_per_cm3": 13.26, "volume_Å3_per_atom": 16.42, "magnetic_order": "none", "formation_energy_with_spin_orbit_eV_per_atom": -0.261, "band_gap_with_spin_orbit_eV": 0.0, "states_at_fermi_level_with_spin_orbit_per_eV_per_atom": 0.39, "dimensions_of_bonding": 3, "is_polar": false, "nearest_neighbours_Å": {"Pd–Au": 2.8, "Pd–Pd": 2.8, "Ca–Pd": 2.85}, "neighbours": {"Ca": "10 Pd (4 at 2.85, 4 at 2.86 and 2 at 2.88 Å) and 2 Au at 2.91 Å [cuboctahedron]", "Pd1": "4 Au (2 at 2.82 and 2 at 2.85 Å), 6 Pd (2 at 2.83, 2 at 2.84 and 2 at 2.89 Å) and 2 Ca at 2.85 Å [cuboctahedron]", "Pd2 and Pd3": "6 Au at 2.82 to 2.90 Å, 5 Pd at 2.82 to 2.89 Å and 1 Ca at 2.85 to 2.88 Å [cuboctahedron]", "Pd4": "7 Pd at 2.80 to 2.89 Å, 3 Au (1 at 2.80 and 2 at 2.86 Å) and 2 Ca at 2.86 Å [cuboctahedron]", "Au1": "9 Pd at 2.80 to 2.89 Å and 3 Au (1 at 2.84, 1 at 2.85 and 1 at 2.90 Å) [cuboctahedron]", "Au2": "8 Pd at 2.82 to 2.90 Å, 3 Au (2 at 2.84 and 1 at 2.85 Å) and 1 Ca at 2.91 Å [cuboctahedron]"}, "lowest_mixture_of_other_formulas": [{"formula": "CaPd3Au2", "space_group": "P6/mmm", "share_of_atoms": 0.5, "formation_energy_eV_per_atom": -0.481, "structure_is_from": "Alexandria"}, {"formula": "Pd3Au", "space_group": "Pm-3m", "share_of_atoms": 0.333, "formation_energy_eV_per_atom": -0.055, "structure_is_from": "the Materials Project"}, {"formula": "PdAu", "space_group": "I4_1/amd", "share_of_atoms": 0.167, "formation_energy_eV_per_atom": -0.111, "structure_is_from": "our own calculations"}], "energy_above_that_mixture_meV_per_atom": 21}, "structure": {"cell": {"a": 4.933, "b": 5.69, "c": 7.588, "alpha": 78.22, "beta": 71.26, "gamma": 89.8}, "sites": [["Ca", "1a", 0, 0, 0], ["Pd", "1c", 0, 0.5, 0], ["Pd", "2i", 0.1729, 0.9179, 0.3339], ["Pd", "2i", 0.3339, 0.333, 0.666], ["Pd", "2i", 0.4988, 0.2544, 0.9999], ["Au", "2i", 0.1654, 0.4226, 0.3286], ["Au", "2i", 0.338, 0.8292, 0.6651]], "relaxed_in": "r²SCAN", "before_relaxation": {"source": "a calculated one from the Alexandria database", "space_group": "P-1", "cell": {"a": 4.995, "b": 5.739, "c": 7.637, "alpha": 78.39, "beta": 71.36, "gamma": 89.84}, "sites": [["Ca", "1a", 0, 0, 0], ["Pd", "1c", 0, 0.5, 0], ["Pd", "2i", 0.1733, 0.9175, 0.3336], ["Pd", "2i", 0.3337, 0.3337, 0.666], ["Pd", "2i", 0.4989, 0.2547, 0.9995], ["Au", "2i", 0.1654, 0.4218, 0.3288], ["Au", "2i", 0.3378, 0.8298, 0.6649]]}}, "notes_on_the_results": {"notes": ["The relaxed crystal is itself among the listed phases, one from Alexandria.", "No lower state came from starting with parallel spins."]}, "run_times": {"relaxation_and_ground_state": ["The learned potential PET-MAD, first guess at the structure, which DFT may not use (12 atoms): 15 s on 4 vCPUs (AMD EPYC).", "r²SCAN single point (12 atoms, 48 k-points, spin-polarised): 22 s on 4 vCPUs (AMD EPYC).", "r²SCAN single point, 4 runs (12 atoms): from 10 s (144 k-points, light settings) to 30 s (480 k-points) on 16 vCPUs (AMD EPYC), summing to 75 s.", "r²SCAN relaxation (12 atoms, 216 k-points, 5 steps): 25 s on 16 vCPUs (AMD EPYC).", "r²SCAN single point with band energies (12 atoms, 240 k-points, bands at 562 k-points): 44 s on 16 vCPUs (AMD EPYC).", "r²SCAN single point with density of states (12 atoms, 96 k-points, 768-point k-mesh for the density of states): 19 s on 16 vCPUs (AMD EPYC).", "r²SCAN+SOC single point with density of states (12 atoms, 96 k-points, 768-point k-mesh for the density of states): 2.5 min on 16 vCPUs (AMD EPYC).", "Together these used 86 vCPU-minutes."]}}